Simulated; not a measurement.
{"formula": "Sr3BiO6", "space_group": "R-3", "property": "electric field gradients and quadrupole couplings", "method": {"name": "r²SCAN", "program": "dft", "known_error": "In our tests on 74 crystals, none a known magnet or with a U, 83 quadrupole couplings lay typically 10% from the measured ones, but small ones can be far off, and in four salts with nearly degenerate d orbitals Fe's Mössbauer splittings were mostly 1.6 to 3 times too large."}, "notes": ["The gradients are for atoms at rest. Vzz is the tensor's principal value of largest size. A coupling is the size of eQVzz/h, for the isotope's tabulated quadrupole moment Q (Stone, IAEA, INDC(NDS)-0833, 2021, and for Bi arXiv:2503.19488). A site's number counts its element's sites in the structure's order. The gradients are calculated with harder PAW data than usual, which can change the gradients at elements other than Bi by about a tenth.", "Spin–orbit coupling is left out, which can move the gradients at and beside Bi. In our tests it moved some heavy elements' by next to nothing, and Bi's in Bi₂Se₃ by over half.", "The gradients are those of the magnetic state, whose order, uneven filling of the orbitals or slight distortion can give a site a gradient or an asymmetry that the structure's symmetry forbids. Where it makes a site's atoms differ, the largest is given. An NQR line leaves out the hyperfine field of that order, which would split it.", "The remaining notes are on the crystal's structure and ground state.", "Without a U, r²SCAN can turn an insulating oxide or halide with moments into a metal.", "r²SCAN can give a metal moments that are too large, or that the real one lacks, and can choose the wrong order."], "caution": "Some of these results are doubtful; see the notes after them.", "structure": {"cell": {"a": 10.123, "c": 11.816}, "sites": [["Sr", "18f", 0.0376, 0.2681, 0.2083], ["Bi", "3a", 0, 0, 0], ["Bi", "3b", 0, 0, 0.5], ["O", "18f", 0.0258, 0.1767, 0.8915], ["O", "18f", 0.0284, 0.191, 0.4066]], "relaxed_in": "r²SCAN", "starting_structure": "a calculated one from the Alexandria database"}, "values": {"sites": {"Sr": {"Vzz_1e21_V_per_m2": -3.36, "asymmetry": 0.8, "isotope": "87Sr", "quadrupole_coupling_size_MHz": 24.8, "highest_NQR_line_MHz": 3.9}, "Bi1": {"Vzz_1e21_V_per_m2": -6.83, "asymmetry": 0.0, "Vzz_axis": "along c", "isotope": "209Bi", "quadrupole_coupling_size_MHz": 69.7, "highest_NQR_line_MHz": 11.6}, "Bi2": {"Vzz_1e21_V_per_m2": 13.7, "asymmetry": 0.0, "Vzz_axis": "along c", "isotope": "209Bi", "quadrupole_coupling_size_MHz": 139, "highest_NQR_line_MHz": 23.2}, "O1": {"Vzz_1e21_V_per_m2": 7.31, "asymmetry": 0.41, "isotope": "17O", "quadrupole_coupling_size_MHz": 4.53, "highest_NQR_line_MHz": 1.32}, "O2": {"Vzz_1e21_V_per_m2": 7.18, "asymmetry": 0.05, "isotope": "17O", "quadrupole_coupling_size_MHz": 4.45, "highest_NQR_line_MHz": 1.33}}}, "ground_state": {"method": "r²SCAN", "program": "dft", "energy_above_hull_meV_per_atom": 91, "magnetic_order": "ferromagnetic"}, "notes_on_the_results": {"notes": ["By Löwdin's projections, Bi1's p orbital along the axis of Vzz holds 0.56 electrons, and the two across it 0.56 each on average; Bi2's p orbital along the axis of Vzz holds 0.55 electrons, and the two across it 0.56 each on average. These counts move charge from anions to cations, so they compare only between sites with like neighbours, and to about 0.03 electron. In our tests an imbalance of under 0.2 electron followed the gradient poorly.", "At Sr, O1 and O2, a coarser mesh of k-points may change the gradient by up to a quarter, or by 0.04 × 10²¹ V/m² where it is small.", "Where the asymmetry is near 1, Vzz's sign and axis say little."]}, "run_times": {"this_property": ["r²SCAN single point with electric field gradients, 2 runs (20 atoms, spin-polarised, 800 eV cutoff): 96 s (250 k-points) and 3.1 min (648 k-points) on 16 vCPUs (AMD EPYC).", "r²SCAN single point (20 atoms, 250 k-points, spin-polarised): 51 s on 16 vCPUs (AMD EPYC).", "Together these used 89 vCPU-minutes."]}}